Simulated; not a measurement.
{"formula": "CuSeO4", "space_group": "C2/c", "property": "Bader charges", "method": {"name": "r²SCAN+U (U = 3 eV on Cu), with Bader's analysis of the density", "program": "our DFT code", "known_error": "In our tests on over 100 crystals, our DFT code's and VASP's mean charges of an element differed by 0.01 e in the median, and by about 0.3 e at most, in perchlorates, where our DFT code's match a calculation with all the electrons."}, "notes": ["A Bader charge is not an oxidation state: in a salt it's usually smaller, and in an alloy it also counts how the atoms share the space.", "Our own script averages the atoms' charges, and gives any maximum of the density on a bond between two like atoms of a non-metal or metalloid to those atoms.", "The remaining notes are on the crystal's structure and ground state.", "In our tests on ten oxides and oxychlorides of divalent Cu, the gap in r²SCAN with a U missed measured ones by 0.4 eV on average, and was from 1.0 too narrow to 0.4 too wide.", "r²SCAN+U can choose the wrong magnetic order, or give one to a crystal that really has none."], "caution": "The crystal's structure or ground state is in some doubt; see the notes after the results.", "values": {"mean_charges_e": {"Cu": 1.3, "Se": 2.97, "O": -1.07}, "mean_basin_volumes_Å3": {"Cu": 12.2, "Se": 7.8, "O": 16.0}}, "structure": {"cell": {"a": 7.907, "b": 5.659, "c": 7.676, "beta": 96.25}, "sites": [["Cu", "4c", 0.25, 0.25, 0], ["Se", "4e", 0, 0.0766, 0.25], ["O", "8f", 0.0232, 0.2416, 0.0766], ["O", "8f", 0.1762, 0.0812, 0.7857]], "relaxed_in": "r²SCAN+U (U = 3 eV on Cu)", "starting_structure": "a calculated one from the Alexandria database"}, "ground_state": {"method": "r²SCAN+U", "program": "our DFT code", "energy_above_hull_meV_per_atom": 13, "magnetic_order": "ferromagnetic"}, "notes_on_the_results": {"notes": ["The remaining notes are on the crystal's structure and ground state.", "The crystal lies 13 meV per atom above another structure of this formula, one from the Materials Project in space group Pnma."]}, "run_times": {"this_property": ["Our DFT code, r²SCAN+U single point with Bader charges (12 atoms, 256 k-points, spin-polarised): 24 s on 16 vCPUs (AMD EPYC)."]}}